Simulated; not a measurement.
{"formula": "CaZn2", "space_group": "Fd-3m", "property": "relaxed structure and formation energy", "method": {"name": "r²SCAN", "program": "dft", "known_error": "On alloys and other crystals with few anions or none in our tests, it missed measured formation enthalpies by 0.05 eV per atom and volumes by 1.5% on average. Its competing phases and elements may have used any of our builds. Put on one zero, their energies agreed within 0.13 meV per atom in nine of ten, but about one magnetic run in fifty ended in another state."}, "notes": ["A learned potential took the relaxation's first steps, and DFT finished it. No distortion of lower symmetry was looked for, except any that an order of spins or orbitals brings, so the crystal may be unstable against one.", "The hull is built from a list of measured and predicted phases of these elements, in the same method. Most of those were relaxed by a learned potential and then loosely by DFT, which in a few left the potential's cell as it was.", "The states at the Fermi level are averaged over about 0.1 eV.", "The formation energy is relative to fcc Ca and hcp Zn."], "values": {"formation_energy_eV_per_atom": -0.277, "energy_above_hull_meV_per_atom": 41, "cohesive_energy_eV_per_atom": 1.95, "band_gap_eV": 0.0, "states_at_fermi_level_per_eV_per_atom": 0.51, "unenhanced_sommerfeld_coefficient_mJ_per_K2_per_mol_of_atoms": 1.2, "density_g_per_cm3": 4.82, "volume_Å3_per_atom": 19.61, "magnetic_order": "none", "dimensions_of_bonding": 3, "is_polar": false, "nearest_neighbours_Å": {"Zn–Zn": 2.75, "Ca–Zn": 3.22}, "neighbours": {"Ca": "12 Zn at 3.22 Å and 4 Ca at 3.37 Å", "Zn": "6 Zn at 2.75 Å and 6 Ca at 3.22 Å [icosahedron]"}, "lowest_mixture_of_other_formulas": [{"formula": "Ca2Zn3", "space_group": "Immm", "share_of_atoms": 0.625, "formation_energy_eV_per_atom": -0.287, "structure_is_from": "Alexandria"}, {"formula": "Ca2Zn7", "space_group": "R-3m", "share_of_atoms": 0.375, "formation_energy_eV_per_atom": -0.275, "structure_is_from": "Alexandria"}], "energy_above_that_mixture_meV_per_atom": 6}, "measured": ["Measured on CaZn2 (Imma): formation enthalpy -22.5 kcal/mol, or -0.325 eV/atom (298 K).", "Measured on CaZn2 (Imma): formation enthalpy -22.5 kcal/mol (298 K)."], "structure": {"origin_choice": 2, "cell": {"a": 7.778}, "sites": [["Ca", "8a", 0.125, 0.125, 0.125], ["Zn", "16d", 0.5, 0.5, 0.5]], "relaxed_in": "r²SCAN", "before_relaxation": {"source": "a calculated one from the Open Quantum Materials Database", "space_group": "Fd-3m", "origin_choice": 2, "cell": {"a": 7.803}, "sites": [["Ca", "8a", 0.125, 0.125, 0.125], ["Zn", "16d", 0.5, 0.5, 0.5]]}}, "notes_on_the_results": {"notes": ["The crystal lies 41 meV per atom above another structure of this formula, one from the Materials Project in space group Imma. That structure has a formation energy of −0.318 eV per atom and 20.6 Å³ per atom, and is listed with 6 atoms in its primitive cell. On its own mesh of k-points, that structure's gap is zero in r²SCAN. The Materials Project or the COD lists a sample in that space group.", "No lower state came from starting with parallel or opposed spins."]}, "run_times": {"relaxation_and_ground_state": ["The learned potential PET-MAD, first guess at the structure, which DFT may not use (6 atoms): 9 s on 4 vCPUs (Intel Xeon).", "r²SCAN single point, 9 runs (6 atoms): from 4 s (432 k-points, light settings) to 12 s (7×7×7 k-mesh, spin-polarised, light settings) on 4 vCPUs (Intel Xeon), summing to 67 s.", "r²SCAN single point, 3 runs (12 atoms, spin-polarised, light settings): from 11 s to 18 s (both of those: 256 k-points) on 16 vCPUs (Intel Xeon), summing to 41 s.", "r²SCAN relaxation (6 atoms, 7×7×7 k-mesh, 4 steps): 10 s on 4 vCPUs (Intel Xeon).", "r²SCAN single point with band energies (6 atoms, 7×7×7 k-mesh, bands at 72 k-points): 14 s on 4 vCPUs (Intel Xeon).", "Together these used 18 vCPU-minutes."]}}